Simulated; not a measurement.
{"formula": "Ti4PtN2", "space_group": "Cmcm", "property": "electric field gradients and quadrupole couplings", "method": {"name": "r²SCAN", "program": "dft", "known_error": "In our tests on 74 crystals, 83 quadrupole couplings of various elements lay typically 10% from the measured ones, and within 25% four times in five, though small ones can be far off."}, "notes": ["The gradients are for atoms at rest. Vzz is the tensor's principal value of largest size. A coupling is the size of eQVzz/h, for the isotope's tabulated quadrupole moment Q (Stone, IAEA, INDC(NDS)-0833, 2021). A site's number counts its element's sites in the structure's order.", "Spin–orbit coupling is left out, which can move the gradients at and beside Pt. In our tests it moved some heavy elements' by next to nothing, and Bi's in Bi₂Se₃ by over half."], "caution": "Some of these results are doubtful; see the notes after them.", "structure": {"cell": {"a": 3.072, "b": 10.404, "c": 10.959}, "sites": [["Ti", "4a", 0, 0, 0], ["Ti", "4c", 0, 0.4138, 0.25], ["Ti", "8f", 0, 0.2605, 0.6038], ["Pt", "4c", 0, 0.1082, 0.25], ["N", "8f", 0, 0.3663, 0.0591]], "relaxed_in": "r²SCAN", "starting_structure": "a calculated one from the Alexandria database"}, "values": {"sites": {"Ti1": {"Vzz_1e21_V_per_m2": 2.66, "asymmetry": 0.39, "isotope": "49Ti", "quadrupole_coupling_size_MHz": 15.9, "highest_NQR_line_MHz": 3.36}, "Ti2": {"Vzz_1e21_V_per_m2": 1.63, "asymmetry": 0.39, "isotope": "49Ti", "quadrupole_coupling_size_MHz": 9.74, "highest_NQR_line_MHz": 2.05}, "Ti3": {"Vzz_1e21_V_per_m2": 1.23, "asymmetry": 0.67, "isotope": "49Ti", "quadrupole_coupling_size_MHz": 7.34, "highest_NQR_line_MHz": 1.5}, "Pt": {"Vzz_1e21_V_per_m2": null}, "N": {"Vzz_1e21_V_per_m2": 0.16, "asymmetry": 0.94, "Vzz_axis": "along a", "isotope": "14N", "quadrupole_coupling_size_MHz": 0.08, "highest_NQR_line_MHz": 0.078}}}, "ground_state": {"method": "r²SCAN", "program": "dft", "energy_above_hull_meV_per_atom": 50, "magnetic_order": "none"}, "notes_on_the_results": {"notes": ["In 10²¹ V/m², Vzz comes out as +23.9 (asymmetry 0.74) at Pt. That isn't given as a value, since it's what is left of large parts that cancel, on which our codes have disagreed.", "By Löwdin's projections, N's p orbital along the axis of Vzz holds 1.43 electrons, and the two across it 1.43 each on average. These counts move charge from anions to cations, so they compare only between sites with like neighbours, and to about 0.03 electron. In our tests an imbalance of under 0.2 electron followed the gradient poorly.", "At Ti1, Ti2 and Ti3, a coarser mesh of k-points may change the gradient by up to a quarter, or by 0.04 × 10²¹ V/m² where it is small.", "Where the asymmetry is near 1, Vzz's sign and axis say little."]}, "run_times": {"this_property": ["r²SCAN single point with electric field gradients, 2 runs (14 atoms): 10 s (576 k-points) and 18 s (1,176 k-points) on 16 vCPUs (AMD EPYC).", "r²SCAN single point (14 atoms, 576 k-points): 16 s on 16 vCPUs (AMD EPYC).", "Together these used 12 vCPU-minutes."]}}